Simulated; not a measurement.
{"material": "amorphous SiO₂/largely crystalline HfO₂ with an oxide layer of 50% Sn and 50% Sr", "family": "dipole layers between amorphous silica and largely crystalline hafnia", "design": {"dopant": "Sr", "codopant": "Sn", "share": 50}, "added_cations_1e14_per_cm2": {"Sn": 3.63, "Sr": 3.63}, "method": "Learned potentials made this structure. NEP89 quenched the two films, and PET-MAD relaxed them, and then, with every mass set to 25 u, melted the middle of the stack at 5000 K, held it at 3200 K for 4.5 ps, cooled it to 1400 K in 9 ps and then to 100 K, and relaxed it. r²SCAN at 500 eV (PAW, Γ point, dipole correction) then relaxed it for up to 12 steps, towards 0.12 eV/Å. Atoms tagged 0 stayed where the potentials put them, and those tagged 2 moved as one body. The undoped stacks' and crystalline oxides' values were calculated beforehand in the DFT code, with the same PAW files. A threshold shift is the vacuum step of a blank, which is the same stack with a layer of HfO₂, less this stack's.", "check_against_measurements": "This method missed its check: for six elements, differences between mean shifts were 0.32 V off, where 0.25 was allowed and predicting no change gives 0.44. That supports a large change's direction, and not its size. The other quantities are unchecked. No measured shift was compared for Sn. Measured with Sr alone, in other stacks: the most negative of five caps of unknown dose (Kirsch et al., Applied Physics Letters, 2008), whose shifts were 0.25 to 0.6 V in size (Sivasubramani et al., VLSI Symposium 2007).", "limits": "There is no silicon channel, gate metal or fixed charge, and the layer was put at the interface by hand. The potentials have no explicit long-range electrostatics. PET-MAD's energies favour large dipoles more than r²SCAN's do, so it probably exaggerates differences between layers. The slab's free faces can set its gap. The melt's height is fixed by an assumed volume for each oxide, which the added thickness mostly repeats.", "note": "This is one small glass. Its step scatters from glass to glass by 0.6 to 1.2 V, depending on the layer, so only the mean of many is a prediction. A state's shares are as the DFT code divides it among the atoms, and another division would give other shares.", "zero_of_the_shifts": "The blank only adds HfO₂ to HfO₂, which should shift nothing, yet its vacuum step lies 0.26 ± 0.05 V from that of the stack with no layer, for an unknown cause. So the zero of these shifts is unsure by about that much, and those from the blank were mostly more negative than the measured ones.", "threshold_shift_of_all_cells_V": {"mean": -0.624, "standard_error": 0.077, "cells": 123, "mean_from_the_stack_with_no_layer": -0.378}, "r2SCAN": {"vacuum_step_hafnia_less_silica_eV": -0.864, "slab_gap_eV": 2.365, "highest_filled_state_shares": {"Si": 0.0, "O": 0.95, "Hf": 0.04, "Sr": 0.0, "Sn": 0.01}, "lowest_empty_state_shares": {"Si": 0.05, "O": 0.55, "Hf": 0.04, "Sr": 0.01, "Sn": 0.36}, "threshold_shift_V": 0.243, "largest_force_left_eV_per_angstrom": 0.101, "dopants": {"Sn": {"effective_coordination_number": 4.79, "oxygen_bond_angstrom": 2.011, "share_of_its_oxygens_on_Si": 0.22, "share_of_its_oxygens_on_Hf": 0.72}, "Sr": {"effective_coordination_number": 5.55, "oxygen_bond_angstrom": 2.532, "share_of_its_oxygens_on_Si": 0.41, "share_of_its_oxygens_on_Hf": 0.64}}, "Si_O_Si_bridges": 43, "oxygens_on_one_Si": 10, "O_O_bonds": 0}, "structure_from_the_learned_potentials": {"cell_angstrom": [10.5, 10.5, 30.0], "elements": "Si O O Si Si O O O O Si O O O Si O Si O Si O O O O Si O Si Si Si Si O O Si O O O Si Si Si Si O O O O Si O O O Si O O O O O O O O Si O O O O O O O O O Si O Si O Si O Si O O O Hf O O Hf O Hf Hf Hf O O Hf Hf O Hf O O O Hf O Hf O O O O O Hf Hf O O Hf O Hf O O O O O O Hf Hf O O Hf O O O O O Hf O Hf O O O Hf O Hf O O O Hf Hf O O Hf O O O O O Sr Sr O O O Sr O O O Sn Sn Sr O O Sn O Sn O O", "tags": "01111010111010101101110001110011001101001000010100111111110111100010000121221121212121122221121111212221221111211112212212112222221221121211212111111111111111111111", "positions_angstrom": [[6.169, 8.598, 8.825], [0.114, 10.246, 12.221], [9.722, 3.218, 9.895], [9.199, 10.067, 11.406], [7.674, 3.568, 13.14], [3.147, 6.063, 7.066], [2.429, 5.789, 11.877], [7.966, 6.501, 6.322], [5.581, 8.198, 10.329], [6.755, 0.595, 13.19], [7.101, 2.097, 12.692], [3.481, 0.656, 8.485], [6.288, 4.374, 13.568], [1.668, 5.991, 7.756], [6.965, 7.818, 12.804], [1.436, 3.488, 6.456], [1.356, 8.009, 11.403], [3.649, 0.394, 13.319], [7.749, 8.847, 9.016], [1.066, 5.146, 14.043], [5.044, 1.292, 10.474], [2.41, 9.743, 13.214], [9.06, 3.06, 6.802], [9.16, 4.525, 7.446], [2.323, 1.757, 8.673], [9.964, 4.079, 11.265], [4.958, 4.749, 12.713], [1.409, 6.482, 10.811], [2.502, 4.258, 5.443], [5.231, 5.897, 5.666], [8.525, 7.638, 9.778], [8.451, 4.283, 11.924], [0.892, 1.212, 9.194], [1.892, 6.64, 9.235], [6.306, 7.211, 11.441], [7.389, 1.154, 16.191], [6.396, 6.218, 6.809], [1.061, 8.931, 12.693], [6.425, 4.864, 7.747], [9.197, 1.808, 7.836], [8.52, 3.641, 14.498], [5.918, 7.503, 7.665], [6.14, 3.351, 7.17], [2.119, 2.193, 7.12], [5.834, 2.175, 8.239], [2.924, 2.771, 9.814], [3.899, 4.96, 6.093], [0.622, 8.727, 18.913], [10.445, 3.09, 5.862], [4.702, 3.563, 6.42], [2.718, 7.2, 14.296], [3.097, 1.462, 12.158], [0.032, 5.605, 10.886], [0.398, 3.24, 12.202], [5.217, 6.118, 11.905], [3.906, 2.316, 11.034], [4.63, 3.601, 11.644], [9.055, 0.658, 10.251], [7.493, 2.953, 6.287], [3.759, 4.816, 13.832], [7.539, 6.618, 10.56], [9.307, 8.518, 10.908], [3.466, 1.163, 14.694], [9.209, 6.753, 8.653], [0.376, 6.528, 6.835], [5.028, 0.92, 8.904], [7.97, 10.193, 12.489], [9.854, 1.72, 9.318], [5.696, 10.062, 8.404], [9.309, 6.097, 7.205], [1.32, 4.409, 7.816], [2.47, 5.858, 13.52], [7.41, 10.177, 22.739], [8.424, 8.77, 15.787], [2.156, 2.441, 24.504], [5.661, 3.813, 23.029], [7.348, 8.466, 18.755], [0.401, 5.955, 18.846], [3.912, 6.396, 24.132], [2.222, 8.82, 20.955], [2.16, 3.811, 23.032], [5.542, 9.836, 18.734], [9.16, 9.063, 23.032], [2.301, 5.082, 16.979], [5.663, 5.251, 24.555], [7.546, 2.266, 20.4], [0.315, 7.413, 20.366], [7.409, 7.651, 22.548], [0.412, 6.398, 24.132], [0.407, 7.65, 22.547], [9.16, 7.692, 24.505], [5.568, 8.79, 20.752], [2.155, 10.035, 19.334], [5.662, 0.001, 24.555], [2.139, 4.9, 19.182], [6.407, 0.766, 19.93], [8.962, 6.226, 20.363], [9.31, 3.667, 20.896], [2.157, 7.691, 24.507], [0.743, 0.831, 18.493], [2.159, 9.062, 23.033], [7.412, 6.398, 24.131], [3.905, 7.65, 22.548], [1.172, 2.675, 15.899], [0.41, 1.148, 24.13], [0.41, 10.176, 22.741], [0.255, 2.099, 20.442], [6.782, 0.282, 17.394], [2.061, 1.038, 20.707], [8.985, 2.29, 18.776], [0.406, 2.399, 22.545], [5.812, 6.242, 20.354], [0.637, 3.459, 18.803], [9.239, 4.692, 19.024], [7.436, 7.499, 20.518], [9.16, 0.001, 24.555], [3.904, 2.399, 22.546], [7.548, 4.554, 16.116], [0.412, 4.927, 22.742], [2.161, 0.0, 24.556], [2.272, 3.584, 20.834], [5.658, 2.443, 24.501], [3.843, 6.047, 18.857], [3.89, 7.426, 20.42], [2.163, 5.25, 24.557], [3.911, 1.149, 24.13], [9.157, 2.443, 24.501], [3.91, 4.926, 22.742], [5.658, 7.692, 24.503], [9.16, 3.813, 23.029], [3.891, 3.457, 18.739], [7.411, 1.149, 24.128], [3.91, 10.175, 22.742], [9.187, 1.006, 20.864], [9.567, 4.177, 16.826], [5.66, 9.063, 23.031], [3.816, 2.211, 20.388], [7.406, 2.402, 22.545], [5.55, 3.343, 20.858], [7.254, 7.611, 16.876], [9.161, 5.251, 24.555], [9.145, 8.691, 20.911], [7.411, 4.928, 22.739], [3.928, 0.691, 18.93], [5.22, 0.051, 12.93], [4.1, 2.95, 16.208], [9.052, 10.138, 18.806], [10.49, 8.165, 13.707], [9.04, 1.119, 16.219], [6.953, 0.49, 14.771], [0.95, 1.685, 13.66], [5.506, 8.44, 16.959], [8.073, 5.939, 17.726], [7.255, 3.903, 19.047], [10.338, 2.164, 17.303], [0.776, 4.65, 15.874], [3.58, 7.169, 16.568], [5.683, 5.141, 16.907], [2.113, 6.324, 20.66], [8.52, 7.905, 14.021], [3.671, 8.689, 18.812], [5.482, 4.779, 18.98], [6.719, 2.655, 16.279], [7.736, 6.363, 15.127]]}, "structure_after_r2SCAN": {"cell_angstrom": [10.5, 10.5, 30.0], "elements": "Si O O Si Si O O O O Si O O O Si O Si O Si O O O O Si O Si Si Si Si O O Si O O O Si Si Si Si O O O O Si O O O Si O O O O O O O O Si O O O O O O O O O Si O Si O Si O Si O O O Hf O O Hf O Hf Hf Hf O O Hf Hf O Hf O O O Hf O Hf O O O O O Hf Hf O O Hf O Hf O O O O O O Hf Hf O O Hf O O O O O Hf O Hf O O O Hf O Hf O O O Hf Hf O O Hf O O O O O Sr Sr O O O Sr O O O Sn Sn Sr O O Sn O Sn O O", "tags": "01111010111010101101110001110011001101001000010100111111110111100010000121221121212121122221121111212221221111211112212212112222221221121211212111111111111111111111", "positions_angstrom": [[6.169, 8.598, 8.825], [0.224, 10.234, 12.167], [9.747, 3.232, 9.852], [9.298, 10.051, 11.382], [7.754, 3.511, 13.079], [3.147, 6.063, 7.066], [2.486, 5.744, 11.836], [7.966, 6.501, 6.322], [5.597, 8.188, 10.329], [6.855, 0.551, 13.148], [7.2, 2.04, 12.61], [3.481, 0.656, 8.485], [6.361, 4.293, 13.525], [1.668, 5.991, 7.756], [6.981, 7.845, 12.818], [1.436, 3.488, 6.456], [1.458, 7.995, 11.373], [3.755, 0.366, 13.32], [7.749, 8.847, 9.016], [1.167, 5.113, 14.017], [5.051, 1.272, 10.471], [2.508, 9.733, 13.175], [9.06, 3.06, 6.802], [9.16, 4.525, 7.446], [2.323, 1.757, 8.673], [10.006, 4.07, 11.232], [5.043, 4.718, 12.684], [1.453, 6.464, 10.807], [2.502, 4.258, 5.443], [5.231, 5.897, 5.666], [8.55, 7.654, 9.769], [8.492, 4.266, 11.866], [0.892, 1.212, 9.194], [1.892, 6.64, 9.235], [6.339, 7.226, 11.452], [7.629, 1.132, 16.108], [6.396, 6.218, 6.809], [1.168, 8.917, 12.658], [6.425, 4.864, 7.747], [9.197, 1.808, 7.836], [8.651, 3.561, 14.4], [5.918, 7.503, 7.665], [6.14, 3.351, 7.17], [2.119, 2.193, 7.12], [5.834, 2.175, 8.239], [2.932, 2.756, 9.825], [3.899, 4.96, 6.093], [0.935, 8.67, 18.801], [10.445, 3.09, 5.862], [4.702, 3.563, 6.42], [2.794, 7.192, 14.225], [3.178, 1.487, 12.213], [0.069, 5.602, 10.891], [0.444, 3.2, 12.136], [5.286, 6.102, 11.907], [3.934, 2.312, 11.036], [4.686, 3.603, 11.593], [9.078, 0.661, 10.258], [7.493, 2.953, 6.287], [3.845, 4.801, 13.798], [7.589, 6.648, 10.591], [9.405, 8.521, 10.842], [3.628, 1.062, 14.73], [9.209, 6.753, 8.653], [0.376, 6.528, 6.835], [5.028, 0.92, 8.904], [8.083, 10.139, 12.477], [9.854, 1.72, 9.318], [5.696, 10.062, 8.404], [9.309, 6.097, 7.205], [1.32, 4.409, 7.816], [2.554, 5.835, 13.472], [7.723, 10.149, 22.618], [8.579, 8.746, 15.68], [2.469, 2.413, 24.384], [5.973, 3.784, 22.909], [7.625, 8.419, 18.634], [0.701, 5.914, 18.719], [4.225, 6.368, 24.012], [2.533, 8.791, 20.836], [2.472, 3.783, 22.911], [5.835, 9.797, 18.642], [9.472, 9.035, 22.911], [2.608, 5.052, 16.875], [5.975, 5.223, 24.435], [7.848, 2.212, 20.284], [0.613, 7.372, 20.25], [7.721, 7.623, 22.427], [0.725, 6.37, 24.012], [0.72, 7.622, 22.427], [9.472, 7.664, 24.384], [5.87, 8.746, 20.635], [2.454, 10.0, 19.22], [5.974, -0.027, 24.434], [2.438, 4.86, 19.081], [6.738, 0.7, 19.842], [9.26, 6.19, 20.246], [9.606, 3.63, 20.77], [2.47, 7.663, 24.386], [1.043, 0.77, 18.341], [2.472, 9.034, 22.913], [7.724, 6.369, 24.011], [4.217, 7.622, 22.428], [1.434, 2.666, 15.826], [0.723, 1.12, 24.009], [0.722, 10.147, 22.621], [0.545, 2.058, 20.336], [7.097, 0.24, 17.324], [2.35, 1.009, 20.586], [9.278, 2.198, 18.676], [0.719, 2.371, 22.425], [6.124, 6.203, 20.231], [0.927, 3.412, 18.68], [9.527, 4.666, 18.915], [7.739, 7.461, 20.41], [9.472, -0.027, 24.435], [4.216, 2.371, 22.425], [7.794, 4.497, 16.054], [0.724, 4.899, 22.622], [2.473, -0.028, 24.435], [2.578, 3.554, 20.716], [5.97, 2.414, 24.38], [4.145, 5.997, 18.766], [4.188, 7.393, 20.306], [2.475, 5.221, 24.436], [4.223, 1.12, 24.01], [9.47, 2.414, 24.38], [4.223, 4.898, 22.621], [5.97, 7.664, 24.383], [9.473, 3.785, 22.909], [4.178, 3.412, 18.623], [7.723, 1.121, 24.008], [4.222, 10.147, 22.621], [9.497, 0.958, 20.77], [9.812, 4.11, 16.729], [5.972, 9.035, 22.91], [4.102, 2.176, 20.283], [7.718, 2.374, 22.424], [5.858, 3.318, 20.714], [7.463, 7.544, 16.787], [9.474, 5.223, 24.435], [9.448, 8.653, 20.781], [7.724, 4.9, 22.619], [4.244, 0.652, 18.861], [5.319, 0.014, 12.89], [4.314, 2.952, 16.104], [9.347, 10.072, 18.702], [10.578, 8.133, 13.625], [9.286, 1.116, 16.058], [7.092, 0.472, 14.72], [0.987, 1.669, 13.637], [5.747, 8.421, 16.853], [8.377, 5.916, 17.626], [7.556, 3.842, 18.881], [10.6, 2.1, 17.199], [1.03, 4.628, 15.865], [3.79, 7.202, 16.473], [5.969, 5.153, 16.826], [2.41, 6.29, 20.544], [8.622, 7.87, 13.933], [3.953, 8.646, 18.695], [5.778, 4.724, 18.887], [6.938, 2.616, 16.232], [7.953, 6.289, 15.011]]}, "run_times": ["melt and quench of 2 cells with the learned potential PET-MAD, 64 runs (164 atoms): 2,154 to 6,388 s each on 4 vCPUs (AMD EPYC, Intel Xeon).", "r²SCAN relaxation, 127 runs (164 atoms): 113 to 1,072 s each on 16 vCPUs (AMD EPYC, Intel Xeon).", "HSE06 single point, 3 runs (164 atoms): 432 to 1,224 s each on 16 vCPUs (AMD EPYC, Intel Xeon)."]}